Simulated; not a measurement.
{"formula": "MgMn2(PO4)2", "space_group": "Amm2", "property": "band gap", "method": {"name": "HSE06, without phonons or spin–orbit coupling", "program": "dft"}, "notes": ["HSE06's band edges were sought on its k-mesh, at points where the ground state's bands lie at or near their edges, and where its own levels pointed to a narrower gap. So a place that symmetry doesn't fix is usually taken from those bands, and is only rough.", "Excitations within a partly filled d shell can absorb light far below this gap.", "Coordinates of k are in the reciprocal axes of the conventional cell.", "The remaining notes are on the crystal's structure and ground state.", "r²SCAN+U can choose the wrong magnetic order, or give one to a crystal that really has none."], "values": {"band_gap_eV": 4.71, "gap_type": "indirect", "valence_top_at": "near k = (0.49, 0.68, 0)", "conduction_bottom_at": "Γ", "least_direct_gap_eV": 4.88, "least_direct_gap_at": "Γ", "sizes_of_the_largest_moments_within_atomic_spheres_μB": {"Mn": 4.18}}, "structure": {"cell": {"a": 6.361, "b": 5.572, "c": 8.35}, "sites": [["Mg", "2a", 0, 0, 0], ["Mn", "4c", 0.268, 0, 0.3364], ["P", "2a", 0, 0, 0.6782], ["P", "2b", 0.5, 0, 0.9716], ["O", "4c", 0.1957, 0, 0.5775], ["O", "4c", 0.2977, 0, 0.0763], ["O", "4d", 0, 0.2204, 0.7988], ["O", "4e", 0.5, 0.227, 0.8671]], "relaxed_in": "r²SCAN+U (U = 1.7 eV on Mn)", "starting_structure": "a calculated one from the Materials Project"}, "ground_state": {"method": "r²SCAN+U", "program": "dft", "energy_above_hull_meV_per_atom": 80, "band_gap_eV": 3.73, "magnetic_order": "antiferromagnetic"}, "notes_on_the_results": {"notes": ["The remaining notes are on the crystal's structure and ground state.", "Another structure of this formula, one from the Materials Project in space group P-1, lies 47 meV per atom below the crystal."], "on_the_method": {"known_error": "We have no test on such salts of divalent manganese, and in our tests on ten ionic halides without moments, to which it gave 4 to 6 eV, HSE06 was 1.1 to 2.6 eV narrower than the measured band gap."}}, "run_times": {"this_property": ["HSE06 single point with band energies (13 atoms, 45 k-points, bands at 6 k-points, spin-polarised): 43 s on 16 vCPUs (Intel Xeon)."]}}